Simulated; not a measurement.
{"formula": "NaLiPuO3", "space_group": "P2_1/m", "property": "magnetic ground state among collinear orders", "method": {"name": "r²SCAN", "program": "dft", "known_error": "On compounds of Ce, Yb and the actinides in our tests, it told rightly whether a magnet has a net moment or is an antiferromagnet in 29 of 41, and gave moments to 30 of 43 that have no magnetic order."}, "notes": ["The moments are spins alone, and a site's is that within a sphere whose radius is about 0.4 of its atom's shortest bond.", "A label such as O1 counts that element's sites, in the structure's order.", "The values with spin–orbit coupling rest on a further run, with no atom moved and the spins started along c. All the others leave it out. A small change in an actinide's spin doesn't show that the coupling matters little.", "A partly filled 5f shell has several states in r²SCAN, and a calculation can end in one that is up to 0.1 eV per atom above the lowest, with another gap and another ranking of the magnetic orders.", "The moments on plutonium are the spins alone, without the orbital moment, which opposes the spin and is usually as large or larger. The real moments on plutonium, and their order, may be quite different, or they may vanish.", "r²SCAN puts the filled 5f levels of plutonium too high and the empty ones too low, so the real gap may be much wider than r²SCAN's, as it was by 1.5 to 2 eV in our tests of three dioxides."], "caution": "Some of these results are doubtful; see the notes after them.", "structure": {"cell": {"a": 5.716, "b": 3.522, "c": 7.94, "beta": 96.03}, "sites": [["Na", "2e", 0.1035, 0.25, 0.1852], ["Li", "2e", 0.8191, 0.25, 0.4759], ["Pu", "2e", 0.3917, 0.25, 0.8116], ["O", "2e", 0.069, 0.25, 0.6594], ["O", "2e", 0.494, 0.25, 0.3209], ["O", "2e", 0.7166, 0.25, 0.013]], "relaxed_in": "r²SCAN", "starting_structure": "a calculated one from the Alexandria database"}, "values": {"magnetic_order": "ferromagnetic", "kind_of_order_is_decided_in_this_method": false, "net_moment_μB_per_formula_unit": 4.0, "magnetisation_T": 0.59, "site_moments_μB": {"Pu": 3.45, "O1": -0.05, "O2": -0.04, "O3": -0.05}, "with_spin_orbit": {"sizes_of_spin_moments_μB": {"Pu": 3.29}, "net_spin_moment_μB_per_formula_unit": 3.86}, "without_it_on_the_same_k_points": {"sizes_of_spin_moments_μB": {"Pu": 3.45}, "net_spin_moment_μB_per_formula_unit": 4.0}, "list_of_orders": [{"order": "parallel spins", "energy_meV_per_magnetic_atom": 0}, {"order": "spins opposed in none of the Pu–Pu pairs at 3.52 Å, none at 5.51 Å and all at 5.72 Å", "energy_meV_per_magnetic_atom": 0.6}, {"order": "spins opposed in none of the Pu–Pu pairs at 3.52 Å, all at 5.51 Å and all at 5.72 Å", "energy_meV_per_magnetic_atom": 0.6}, {"order": "spins opposed in none of the Pu–Pu pairs at 3.52 Å, all at 5.51 Å and none at 5.72 Å", "energy_meV_per_magnetic_atom": 0.6}, {"order": "spins opposed in all of the Pu–Pu pairs at 3.52 Å, half at 5.51 Å and all at 5.72 Å", "energy_meV_per_magnetic_atom": 12.7}]}, "ground_state": {"method": "r²SCAN", "program": "dft", "energy_above_hull_meV_per_atom": 82}, "notes_on_the_results": {"notes": ["By their coarse meshes of k-points, the list's energies can be several meV off.", "The magnetic order is undecided, since the lowest states are too close to rank with confidence. One of them has opposed spins and no net moment, and the values are for another.", "This is the lowest state found from 11 collinear starts. The list's distances and energies, per Pu, are from rougher runs with fewer k-points, on the structure relaxed from parallel spins. With the full k-points, and relaxed only where that promised a gain, the best other state lies 0.5 meV per Pu higher. The list leaves out further states, from +5.7 up."]}}